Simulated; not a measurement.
{"formula": "Li4TaNb3O12", "space_group": "R3", "property": "point defect", "of": {"defect": "Ti on Ta's site"}, "method": {"name": "r²SCAN supercell at one k-point, searched from several starting structures in PBEsol, relaxed in VASP, given its energies by single points in our DFT code, corrected for its size, and set against HSE06's band edges, with VASP's changes of energy in a larger supercell of 220 atoms", "program": "VASP 6.6.1 for the supercells' structures, with our DFT code for their energies, our DFT code for the band edges and the permittivity, and pydefect 0.10.1 for the correction", "known_error": "Twenty-four acceptors' levels were 0.26 eV from measured ones on average, and mostly too deep; formation energies were 0.5 eV off for Schottky and Frenkel pairs, nearly all in halides, and a like calculation of neutral oxygen vacancies was 0.8 eV off; those tests had no larger supercell, with which 21 acceptors' error fell from 0.22 to 0.16 eV. All those tests but the oxygen vacancies' had VASP's energies for the supercells, and not our DFT code's. The cells weren't relaxed again in our DFT code, which would usually change the energies only slightly. A capture's relaxation and emission peak are more sensitive to that."}, "notes": ["Charges from +3 to −1 were calculated, in a supercell of 80 atoms whose images lie 10.3 Å apart. There, at one mean-value k-point, away from Γ, VASP relaxed 30 defect structures with PBEsol, and then, with r²SCAN, the best at each charge that the defect held. A relaxation stops, often at its first step in the second functional, once it is predicted to gain under 4 meV more in the first or 8 meV in the second, and that gain is counted. One that runs out of steps may have up to 50 meV left. The size correction (after Kumagai and Oba) uses a static permittivity of 26 to 41 by axis.", "Where Ti has a partly filled d or f shell, its levels are less sure, since r²SCAN misplaces such a shell.", "The remaining notes are on the crystal's structure and ground state.", "In a wide-gap oxide of Ti, V, Nb, Ta, Mo or W, the gap in r²SCAN is typically 0 to 15% below the measured edge of absorption, by our tests."], "caution": "Some of these results are doubtful; see the notes after them.", "values": {"host_band_gap_eV": 5.03, "stable_charges": null, "transition_levels": [{"charges": "+3/+2", "above_valence_band_eV": 1.09, "below_conduction_band_eV": 3.95}, {"charges": "+2/+1", "above_valence_band_eV": null, "below_conduction_band_eV": null}, {"charges": "+1/-1", "above_valence_band_eV": null, "below_conduction_band_eV": null}], "formation_energy_with_fermi_level_at_valence_band_top_eV": {"+3": -1.99, "+2": -0.9, "+1": null, "0": 1.96, "-1": 3.02}, "formation_energy_with_fermi_level_in_mid_gap_eV": 0.51, "growth_for_these_energies": {"favours_the_defect": "most", "chemical_potentials_from_elements_at_0_K_eV": {"Ti": -7.78, "Ta": -8.36}, "in_equilibrium_with": ["O₂ gas at 1000 K and 1 bar", "solid LiNbO₃ from the Materials Project", "solid TiO₂ from the Materials Project", "solid Li₂TiO₃ from the Materials Project"]}, "unpaired_electrons": {"+3": 0, "+2": 1, "+1": 0, "-1": 0}, "capture_of_a_carrier": {"charge_before": 0, "captures": "electron", "zero_phonon_line_eV": 3.97, "relaxation_energy_eV": null, "mean_phonon_energy_meV": null, "huang_rhys_factor": null, "classical_barrier_to_nonradiative_capture_eV": null, "emission_peak_if_radiative_eV": null, "emission_width_at_300_K_eV": null}}, "structure": {"cell": {"a": 5.137, "c": 27.725}, "sites": [["Li", "3a", 0, 0, 0], ["Li", "3a", 0, 0, 0.248], ["Li", "3a", 0, 0, 0.4984], ["Li", "3a", 0, 0, 0.7486], ["Ta", "3a", 0, 0, 0.3573], ["Nb", "3a", 0, 0, 0.1076], ["Nb", "3a", 0, 0, 0.6077], ["Nb", "3a", 0, 0, 0.8577], ["O", "9b", 0.0099, 0.3783, 0.4732], ["O", "9b", 0.0105, 0.6318, 0.723], ["O", "9b", 0.0101, 0.6316, 0.2232], ["O", "9b", 0.0108, 0.3799, 0.9732]], "relaxed_in": "r²SCAN", "starting_structure": "an ordered model of a disordered alloy, made by putting other elements into a structure from the Materials Project or the Crystallography Open Database and relaxing it with the learned potential PET-OMat"}, "ground_state": {"method": "r²SCAN", "program": "our DFT code", "energy_above_hull_meV_per_atom": 1, "magnetic_order": "none"}, "notes_on_the_results": {"notes": ["Aligned by the mean electrostatic potential, HSE06's valence-band top lies 0.72 eV below r²SCAN's, and its conduction-band bottom 0.37 eV above r²SCAN's, whose gap is 3.94 eV with the supercell's settings. These values leave out spin–orbit coupling, which narrows the ground state's gap by 0.05 eV. Unless it is said below, a deep level stays put while those edges move, so its depth changes by that edge's shift.", "The formation energies and levels are from single points in our DFT code with r²SCAN, at the same k-point, on the structures that VASP relaxed: the perfect cell's and the defect's at charges of +3, +2, +1, 0 and −1. The elements' energies are our DFT code's too, as the chemical potentials are. The structures, the spins, the orbitals that decide which states count, the changes in the larger supercell and the relaxation that follows a capture are VASP's. So are r²SCAN's own gap and band edges above, and the energy by which the perfect crystal traps a carrier, which therefore compares only roughly with the energies here.", "With r²SCAN, VASP also relaxed the states that are stable or nearly so in a larger supercell, of 220 atoms whose images lie 13.6 Å apart, and corrected them likewise. That changed their energies by +0.12 eV at +3, +0.06 eV at +2, +0.05 eV at +1, −0.11 eV at 0 and +0.02 eV at −1. The results include those changes, while the structures, the relaxation that follows a capture and any other state's energy are the first cell's. Counting from the valence-band top, the first cell alone gave (+3/+2) at 1.14 eV; (+2/−1) at 1.32 eV. Not all of that is settled.", "At a charge of −1, it has 6 O at 1.84 to 2.13 Å, where Ta had 6 O at 1.89 to 2.11 Å. At a charge of +2, with one unpaired electron and 84% of the atoms' spin on two O, it has 6 O at 1.80 to 2.18 Å, where Ta had 6 O at 1.89 to 2.11 Å, and lies 0.4 Å off the site, and one O atom has moved 1.1 Å off its site. At a charge of +3, it has 5 O at 1.76 to 2.04 Å, where Ta had 6 O at 1.89 to 2.11 Å (of which 1 O is now 2.38 Å away), and lies 0.6 Å off the site, and one O atom has moved 1.5 Å off its site.", "These energies put the crystal 1 meV per atom above its competing phases of other formulas, which is within the functional's error, so it is taken as level with them, which narrows the chemical potentials' range or fixes them.", "At a charge of 0 the defect can capture an electron from the conduction-band bottom, which frees 3.97 eV. The energy that the atoms then give to phonons is too sensitive to the small forces that were left on the initial structure, so it isn't given, and nor is what follows from it. Any error in HSE06's gap passes into these energies. This capture is at the level (0/−1), 1.07 eV above the valence-band top and 3.97 eV below the conduction-band bottom. That isn't among the levels above, since the state at a charge of 0 misses being stable by 0.24 eV where it comes nearest. In that state, with one unpaired electron and 70% of the atoms' spin on two O, it has 6 O at 1.83 to 2.13 Å, where Ta had 6 O at 1.89 to 2.11 Å. The electron is taken from its band's edge, though by this method it first traps itself in this crystal, by 0.44 eV, which would lower the zero-phonon line by as much.", "The closed shell at a charge of +1 came out unstable beside a stable open one, from whose structure it wasn't started. So a lower form or spin of it may have been missed, and its energy and levels aren't settled.", "These numbers aren't settled, and are only for information. The charges that came out stable are +3, +2 and −1. With the Fermi level at the valence-band top, the formation energy came out at 0.51 eV at a charge of +1. Counted from the valence-band top, the runs put the level (+2/−1) at 1.31 eV.", "O₂ is taken as no richer than at 1000 K and 1 bar, and all else is at 0 K. With the Fermi level less than 0.66 eV above the valence-band top, or less than 2.01 eV below the conduction-band bottom, its energy is below zero, so it would form until it had pushed the Fermi level back.", "Its structure at a charge of +1 isn't described here, and may differ by bonds that are broken or made. This Ti has no valence electron left to give once the defect's charge is −1, so at +3 the further holes are on the host's atoms, some of which may have formed a new bond. Only the nearest neighbours are listed, so longer bonds may be left out. In such a compound of Nb and Ta, HSE06's gap may be too wide as well as too narrow, and the levels' depths err with it. The edges' error also passes into the formation energies of charged states, and of those with a shallow or localised carrier."]}, "run_times": {"this_property": ["Our DFT code, r²SCAN single point, 7 runs: from 5 s (20 atoms, 49 k-points) to 44 s (80 atoms, 1 k-point, spin-polarised) on 4 vCPUs, summing to 2.8 min.", "Our DFT code, HSE06 single point with band energies (20 atoms, 32 k-points, bands at 6 k-points): 65 s on 16 vCPUs (AMD EPYC).", "Our DFT code, r²SCAN single point with band energies (20 atoms, 108 k-points, bands at 4 k-points): 17 s on 4 vCPUs (AMD EPYC).", "Our DFT code, r²SCAN DFPT Γ-point phonons, permittivity and Born charges with their ground state (20 atoms, 49 k-points, further k-points of its own for the field's response): 37 s on 16 vCPUs (AMD EPYC).", "pydefect, finite-size charge corrections, 36 runs: 2 to 3 s each on 4 vCPUs, summing to 75 s.", "Its runs, timed or not, include those on the perfect crystal, and any on an element, but not those behind its hull of competing phases."]}}